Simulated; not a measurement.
{"formula": "WMo3S8", "space_group": "P-6m2", "property": "electric field gradients and quadrupole couplings", "method": {"name": "r²SCAN+rVV10", "program": "dft", "known_error": "In our tests on 74 crystals, 83 quadrupole couplings of various elements lay typically 10% from the measured ones, and within 25% four times in five, though small ones can be far off."}, "notes": ["The gradients are for atoms at rest. Vzz is the tensor's principal value of largest size. A coupling is the size of eQVzz/h, for the isotope's tabulated quadrupole moment Q (Stone, IAEA, INDC(NDS)-0833, 2021). A site's number counts its element's sites in the structure's order.", "Spin–orbit coupling is left out, which can move the gradients at and beside W. In our tests it moved some heavy elements' by next to nothing, and Bi's in Bi₂Se₃ by over half.", "We haven't compared a gradient at W with measurement, so the known error doesn't cover it."], "caution": "The crystal's structure or ground state is in some doubt; see the notes after the results.", "values": {"sites": {"W": {"Vzz_1e21_V_per_m2": -17.7, "asymmetry": 0.0}, "Mo1": {"Vzz_1e21_V_per_m2": -7.81, "asymmetry": 0.0, "isotope": "95Mo", "quadrupole_coupling_size_MHz": 4.15, "highest_NQR_line_MHz": 1.25}, "Mo2": {"Vzz_1e21_V_per_m2": -7.81, "asymmetry": 0.0, "isotope": "95Mo", "quadrupole_coupling_size_MHz": 4.16, "highest_NQR_line_MHz": 1.25}, "S1": {"Vzz_1e21_V_per_m2": -5.52, "asymmetry": 0.0, "Vzz_axis": "along c", "isotope": "33S", "quadrupole_coupling_size_MHz": 9.26, "highest_NQR_line_MHz": 4.63}, "S2": {"Vzz_1e21_V_per_m2": -5.49, "asymmetry": 0.0, "Vzz_axis": "along c", "isotope": "33S", "quadrupole_coupling_size_MHz": 9.22, "highest_NQR_line_MHz": 4.61}, "S3": {"Vzz_1e21_V_per_m2": -4.69, "asymmetry": 0.0, "Vzz_axis": "along c", "isotope": "33S", "quadrupole_coupling_size_MHz": 7.88, "highest_NQR_line_MHz": 3.94}, "S4": {"Vzz_1e21_V_per_m2": -5.49, "asymmetry": 0.0, "Vzz_axis": "along c", "isotope": "33S", "quadrupole_coupling_size_MHz": 9.22, "highest_NQR_line_MHz": 4.61}}}, "structure": {"cell": {"a": 3.172, "c": 24.897}, "sites": [["W", "1a", 0, 0, 0], ["Mo", "1b", 0, 0, 0.5], ["Mo", "2h", "1/3", "2/3", 0.2503], ["S", "2g", 0, 0, 0.1878], ["S", "2g", 0, 0, 0.3128], ["S", "2h", "1/3", "2/3", 0.0627], ["S", "2h", "1/3", "2/3", 0.4375]], "relaxed_in": "r²SCAN+rVV10", "starting_structure": "a calculated one from the Alexandria database"}, "ground_state": {"method": "r²SCAN+rVV10", "program": "dft", "energy_above_hull_meV_per_atom": 0, "magnetic_order": "none"}, "notes_on_the_results": {"notes": ["By Löwdin's projections, S1's p orbital along the axis of Vzz holds 1.55 electrons, and the two across it 1.38 each on average; S2's p orbital along the axis of Vzz holds 1.55 electrons, and the two across it 1.38 each on average; S4's p orbital along the axis of Vzz holds 1.55 electrons, and the two across it 1.38 each on average. These counts move charge from anions to cations, so they compare only between sites with like neighbours, and to about 0.03 electron. In our tests an imbalance of under 0.2 electron followed the gradient poorly.", "The remaining notes are on the crystal's structure and ground state.", "The crystal's relaxation began in space group P3m1 with 12 atoms in the primitive cell, and ended within 0.03 Å of the higher symmetry of space group P-6m2.", "At its size, the gap in r²SCAN+rVV10 is typically 20 to 40% too narrow, by our tests, and can be under half the real one."]}, "run_times": {"this_property": ["r²SCAN+rVV10 single point with electric field gradients (12 atoms, 288 k-points): 20 s on 4 vCPUs (Intel Xeon).", "r²SCAN+rVV10 single point (12 atoms, 288 k-points): 22 s on 4 vCPUs (Intel Xeon).", "Together these used 2.8 vCPU-minutes."]}}